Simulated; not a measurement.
{"property": "capture of carriers at a defect's level", "host": "monoclinic HfO₂", "formula": "HfO2", "space_group": "P2_1/c", "defect": "Mg on a site of Hf next to Si on a site of Hf", "symbol": "Mg_Hf–Si_Hf", "level": "(0/-1)", "series": ["Capture at the levels of Mg_Hf–Si_Hf in monoclinic HfO₂", "Capture at the (0/-1) level of Mg_Hf in monoclinic HfO₂, alone and with a neighbouring defect", "Capture at the (0/-1) level of Si_Hf in monoclinic HfO₂, alone and with a neighbouring defect"], "method": "Every value is calculated by DFT, and not measured, in our plane-wave PAW DFT code. Each is under its method's name: the screened hybrid HSE06; DD-r²SCAN, which is r²SCAN with a share of 1/ε∞ = 0.22 of unscreened exact exchange; the middle-range hybrid HISS; or plain r²SCAN, whose gap is too narrow. The cell has 144 sites, on r²SCAN's lattice, with one mean-value k-point and smooth cutoffs centred on 510 eV (HSE06 and HISS) and 540 eV (DD-r²SCAN and r²SCAN). Each charge's start came from a search of many sites, shapes and spins in r²SCAN and HSE06, on an earlier build. HSE06 relaxed those starts. To find two states that a downhill path joins, one charge's structure is then given the other charge and relaxed. Each method relaxed both states at those spins, and followed each along the line through the minima, with closed shells kept unpolarised. Lower electronic states were searched for at both minima's structures, and not at the other points. The points take a looser SCF tolerance than the default, which moved a test's energy by under 0.2 meV. Where the carrier leaves its orbital on the defect, the difference of the two curves is extended as a straight line. Levels have Kumagai and Oba's correction (Phys. Rev. B 89, 195205), and count from that method's own band edges. The ions beyond the cell are added, as a second vibration that a point charge displaces, to the relaxation energies, Huang–Rhys factors, light, barriers and cross-sections. Cross-sections follow Alkauskas, Yan and Van de Walle (Phys. Rev. B 90, 075202), on each method's anharmonic curves. All take HSE06's electron–phonon coupling with the bands within 26 meV of the edge, uncorrected for the cell's charge, and a point charge's Sommerfeld factor at HSE06's harmonic mean mass. That analysis is by our own code. There is no spin–orbit coupling, dispersion term, vibrational entropy or narrowing of the gap by vibrations.", "lab_check": {"result": "This kind missed most of the marks that were set before it was compared with measurements. Only its levels passed. The figures are HSE06's, mostly for Si, Ge and GaN, and no gate oxide or silicon nitride was checked.", "levels": "Passed in HSE06 and DD-r²SCAN, and missed in the other two. 55 of 57 were found, and missed by 0.13 eV on average (10% of the gap), and by up to 0.67. DD-r²SCAN's missed by 0.13, HISS's by 0.18 and r²SCAN's by 0.28. Differences within a host missed by 0.14 eV, which is 90% of their mean size, though those over 0.2 eV had the right sign in 93% of pairs. The only three in oxides (Ga₂O₃ and ZnO) were all about 0.4 eV too shallow (34 to 71% of their depth). HSE06's gaps of GaN and AlN are 8% too narrow, and the other hybrids' 5 to 16% too wide. Oxides' gaps may be further off.", "relaxation_energies": "Missed. 20 were too large by 0.17 eV on average (53% of the measured mean), as an offset and not a factor, and the other hybrids' were larger still. In GaN about 0.07 eV of that comes from how the measured ones are defined. Changes within a host were good to 28%, and those over 0.1 eV had the right sign in 96% of pairs. Ten phonon energies were 37% too low, largely as they leave out the ions beyond the cell.", "light": "Missed. All 16 energies were too low, by 0.45 eV on average (17%; DD-r²SCAN's missed by 12% and HISS's by 11%) and by up to 1.3 in ZnO, though changes over 0.2 eV within a host all had the right sign. Ten widths in GaN were within 11% on average, but their order was unreliable.", "cross_sections": "Missed badly. 30 of 44 got a value. The 16 that release under three times their relaxation energy were off by a median factor of 10, and by up to 10⁵. The other 14 were off by a median factor of about 6,000, and by up to 10¹⁰ or more, nearly all too low, as were all 7 at attractive centres.", "barriers": "Missed. The cross-sections' own had a value for only 11, which missed by 0.02 eV on average, or as much as their size. Of the 16 classical barriers on the curves, 8 were under 0.1 eV, and the rest were 0.12 to 2.3 eV. So a high barrier or a small cross-section here doesn't show that the real capture is slow."}, "known_error": "A random sample, of 69 levels of 25 defects, was repeated in HSE06 in a cell about twice as large, at one k-point. In gaps over 2 eV the levels moved by 0.3% of the gap on average, the relaxation energies by 1.5% of their mean and the barriers by 5% of theirs. In narrower gaps those were 1.3%, 7% and 27%, the last mostly in a few cases. Cross-sections typically moved under twofold, but at worst by over 10⁵ (in Ge). By the later, fuller set of those repeats, about one in nine distances between the minima, and one in seven Huang–Rhys factors, moved by 10% or more. Searching 26 crossings in all coordinates changed their barriers by about 20% of their mean, and lowered 5 by over 0.1 eV. In a small cell, VASP's HSE06 repeated 172 sums of the two relaxation energies to 0.3% of their mean in the wider gaps, and to 0.5% in the narrower. In one more it ended in another electronic state, and was 55% higher. A barrier that rests on an extended curve is rough. Searching 61 defects again, with three times the random moves, found a lower state at 7 of their 183 stable charges (4%).", "definitions": "Q is the mass-weighted distance along the straight line from the higher charge's minimum (x = 0) to the lower's (x = 1). A charge's relaxation energy is its energy at the other's structure above its own minimum. Its phonon energy is from the cell's curvature along Q about that minimum, and its Huang–Rhys factor counts the phonons in its relaxation. A barrier on the curves is the least classical energy at which the two states meet, with the carrier at its band's edge. Tunnelling or a crossing off the line can make a real activation energy far lower, and a repulsive centre's field adds to it. Marcus's is (released − λ)²/4λ, for the mean relaxation energy λ, where the two are within twofold. A capture is inverted if it releases more than the final charge's relaxation energy. Light's energies are vertical ones, between the level and that band's edge. They're given where they lie in the gap and both charges keep the carrier on the defect, and don't show that it glows. A width is at half height, for a Gaussian. It takes one vibration along the line for all those in the cell, and so is narrower than they would give wherever soft and stiff ones both take part. A cross-section is for direct capture by many phonons alone, into one final structure, and is the coefficient over √(3kT/m), with the density-of-states mass. It leaves out capture through excited or hydrogen-like states, other vibrations, Auger capture and light, so a real one can be far larger. The carrier is taken to be in its band, though many oxides trap holes by themselves. A host's atom between the sites, with an empty site beside it, has sometimes just swung aside by about 1 Å, with its bonds whole. A small v is a vacancy.", "notes_with_values_in_HSE06_unless_they_name_another_method": ["In this host HSE06 traps a hole with no defect, about 0.11 eV from its band's edge. So a defect binds one only by as much as its level is deeper than that.", "Some of these results are doubtful; see the notes after them."], "band_gap_eV": {"HSE06": 5.72, "DD-r²SCAN": 6.58, "HISS": 6.58, "r²SCAN": 4.59}, "level_above_valence_band_eV": {"HSE06": 1.94, "DD-r²SCAN": 2.22, "HISS": 2.56, "r²SCAN": 0.92}, "distance_between_the_minima_u½Å": {"HSE06": 3.58, "DD-r²SCAN": 3.55, "HISS": 3.55, "r²SCAN": 3.64}, "longest_move_of_an_atom_Å": {"HSE06": 0.35, "DD-r²SCAN": 0.36, "HISS": 0.37, "r²SCAN": 0.36}, "part_of_each_relaxation_energy_from_ions_beyond_the_cell_eV": 0.28, "states": [{"charge": 0, "net_spin_μB": 0, "structure_in_HSE06": "One O lies between the sites, with 1 O at 1.45 Å, 1 Si at 1.79 Å and 2 Hf at 2.34 to 2.85 Å. One Mg lies on a 7-fold site of Hf, with 6 O at 2.05 to 2.28 Å. One Si lies 0.55 Å from a 7-fold site of Hf, with 5 O at 1.65 to 1.82 Å. A 3-fold site of O is empty, 1.22 Å from the O, 2.26 Å from the Mg and 2.46 Å from the Si.", "relaxation_energy_eV": {"HSE06": 2.5, "DD-r²SCAN": 2.59, "HISS": 3.1, "r²SCAN": 1.51}, "phonon_energy_meV": {"HSE06": 65, "DD-r²SCAN": 65, "HISS": 71, "r²SCAN": 57}, "Huang_Rhys_factor": {"HSE06": 38.0, "DD-r²SCAN": 39.0, "HISS": 43.0, "r²SCAN": 25.0}}, {"charge": -1, "net_spin_μB": 1, "structure_in_HSE06": "One Mg lies on a 7-fold site of Hf, with 6 O at 2.05 to 2.30 Å. One Si lies 0.47 Å from a 7-fold site of Hf, with 5 O at 1.66 to 1.84 Å. Those two atoms are 4.25 Å apart.", "relaxation_is_a_rough_one_from_an_extended_curve_in": "HSE06, HISS and r²SCAN", "relaxation_energy_eV": {"HSE06": 4.09, "DD-r²SCAN": 4.27, "HISS": 4.5, "r²SCAN": 3.65}, "phonon_energy_meV": {"HSE06": 39, "DD-r²SCAN": 40, "HISS": 41, "r²SCAN": 36}, "Huang_Rhys_factor": {"HSE06": 100.0, "DD-r²SCAN": 100.0, "HISS": 110.0, "r²SCAN": 97.0}}], "electron_capture": {"reaction": "Mg_Hf–Si_Hf(0) + e⁻ → Mg_Hf–Si_Hf(-1)", "centre": "neutral", "energy_released_eV": {"HSE06": 3.78, "DD-r²SCAN": 4.36, "HISS": 4.01, "r²SCAN": 3.66}, "barrier_rests_on_an_extended_curve_in": "HSE06, HISS and r²SCAN", "barrier_on_the_curves_eV": {"HSE06": 0.01, "DD-r²SCAN": 0.0, "HISS": 0.02, "r²SCAN": "0.0 to 0.2, by where the extension begins"}, "Marcus's_barrier_eV": {"HSE06": 0.02, "DD-r²SCAN": 0.06, "HISS": 0.0}, "emitted_light_eV": {"DD-r²SCAN": 0.09}, "no_cross_section": "No usable electron–phonon coupling was obtained."}, "hole_capture": {"reaction": "Mg_Hf–Si_Hf(-1) + h⁺ → Mg_Hf–Si_Hf(0)", "centre": "attractive", "energy_released_eV": {"HSE06": 1.94, "DD-r²SCAN": 2.22, "HISS": 2.56, "r²SCAN": 0.92}, "barrier_on_the_curves_eV": {"HSE06": 0.08, "DD-r²SCAN": 0.04, "HISS": 0.05}, "Marcus's_barrier_eV": {"HSE06": 0.14, "DD-r²SCAN": 0.11, "HISS": 0.1}, "absorbed_light_that_frees_the_carrier_eV": {"DD-r²SCAN": 6.49}, "no_cross_section": "No usable electron–phonon coupling was obtained."}, "agreement_between_methods": {"the_level_lies": {"in the gap's lower half": "HSE06, DD-r²SCAN, HISS and r²SCAN"}, "the_lower_barrier_on_the_curves_is": {"the electron's": "HSE06", "neither, within 0.05 eV or both too high": "DD-r²SCAN and HISS"}, "the_electron's_capture_is": {"not inverted": "HSE06 and HISS", "inverted": "DD-r²SCAN and r²SCAN"}, "the_hole's_capture_is": {"not inverted": "HSE06, DD-r²SCAN, HISS and r²SCAN"}, "range_of_λ_among_the_hybrids_as_percent_of_its_mean": 15}, "atoms_in_HSE06": {"orbital_that_takes_the_carrier": "By Löwdin's projections at x = 0.5 and one k-point, which can make like atoms differ, it has 45% on O1 (mostly p) and 41% on O2 (mostly p), and 1% on the half of the atoms that is furthest from the defect.", "bonds_and_near_distances_that_change_most_Å_from_0_to_-1": ["O1–O2 1.447 → 2.083", "O1–Hf2 2.849 → 3.060", "Hf3–O2 2.239 → 2.089", "O2–Hf2 2.282 → 2.146", "Hf1–O1 2.338 → 2.208", "Hf1–O12 2.041 → 2.123"], "columns": "atom | place at x = 0, in Å from the defect's middle | move to x = 1, in Å | moments at x = 0 and 1, in μB | Bader charges likewise", "nearest_atoms": ["O1 | 1.04 -0.18 0.35 | -0.35 0.03 -0.06 | 0.00 0.50 | -0.83 -1.18", "Mg1 | -1.98 1.51 0.00 | 0.05 -0.03 0.01 | 0.00 0.00 | 1.77 1.77", "Si1 | 1.00 -1.68 -0.64 | -0.05 0.09 0.03 | 0.00 0.01 | 3.29 3.29", "O2 | 2.20 -0.06 1.21 | 0.25 0.11 0.19 | 0.00 0.41 | -0.77 -1.11", "O3 | -0.52 -2.29 -0.63 | -0.01 -0.03 -0.05 | 0.00 0.01 | -1.54 -1.53", "O4 | 2.06 -2.63 -1.59 | -0.02 0.03 0.02 | 0.00 0.00 | -1.55 -1.53", "O5 | 0.49 -0.64 -2.01 | -0.02 -0.01 -0.09 | 0.00 0.02 | -1.48 -1.47", "O6 | 1.72 -2.52 0.80 | -0.01 0.06 0.02 | 0.00 0.00 | -1.51 -1.51", "O7 | -0.62 2.88 -0.72 | 0.00 0.02 -0.01 | 0.00 0.00 | -1.40 -1.40", "O8 | -3.43 2.57 1.04 | 0.02 -0.02 -0.01 | 0.00 0.00 | -1.45 -1.45", "O9 | -1.03 2.01 1.83 | 0.04 -0.01 -0.01 | 0.00 0.00 | -1.39 -1.40", "O10 | -2.41 -0.06 -1.39 | -0.01 0.00 0.00 | 0.00 0.00 | -1.45 -1.45", "O11 | -3.01 2.51 -1.66 | 0.00 0.00 -0.01 | 0.00 0.00 | -1.43 -1.43", "Hf1 | 0.63 1.09 2.28 | 0.05 -0.11 -0.08 | 0.00 -0.01 | 2.75 2.77", "Hf2 | 3.34 1.44 -0.07 | -0.03 -0.05 0.04 | 0.00 0.00 | 2.76 2.78", "Hf3 | 2.88 -1.64 2.64 | 0.01 0.06 -0.01 | 0.00 0.01 | 2.77 2.77", "O12 | 1.33 2.46 3.62 | 0.02 -0.03 -0.03 | 0.00 0.00 | -1.40 -1.41"]}, "curves_in_HSE06": {"columns": "x | Q in u½Å | the cell's energy in eV above its own minimum, of Mg_Hf–Si_Hf(0) | of Mg_Hf–Si_Hf(-1). Brackets mark a point that the curve leaves out, as one charge's electrons are changing their state there or before it, and a dash one that wasn't obtained.", "points": ["-0.49 | -1.77 | 2.659 | –", "-0.39 | -1.39 | 1.447 | –", "-0.28 | -0.98 | 0.631 | –", "-0.18 | -0.65 | 0.250 | (4.199)", "0.00 | 0.00 | 0.000 | (3.807)", "0.25 | 0.89 | 0.297 | 1.980", "0.50 | 1.79 | 0.930 | 0.760", "0.75 | 2.68 | 1.627 | 0.166", "1.00 | 3.58 | 2.213 | 0.000", "1.22 | 4.37 | (2.581) | 0.105", "1.54 | 5.51 | (2.953) | 0.549", "1.91 | 6.82 | – | 1.328", "2.38 | 8.50 | – | 2.343"]}, "host_crystal": {"primitive_cell_Å": ["5.1136 0.0000 -0.0068", "0.0000 5.1816 0.0000", "-0.8647 0.0000 5.2237"], "supercell_matrix": [[-1, 2, -1], [1, 2, 1], [2, -1, -1]], "nearest_image_Å": 12.4, "means_over_directions_in_r²SCAN": {"optical_permittivity": 4.55, "static_permittivity": 17.6, "mean_longitudinal_optical_phonon_meV": 83}, "masses_of_one_band_and_valley_in_HSE06": {"electron": {"density_of_states": 1.6, "harmonic_mean": 1.3}, "hole": {"density_of_states": 3.1, "harmonic_mean": 2.7}}}, "notes_on_the_results": {"notes_with_values_in_HSE06_unless_they_name_another_method": ["At the other charge's structure Mg_Hf–Si_Hf(0) has a lower electronic state than the one whose values are given: by 0.46 eV in HSE06 (net spin 2 μB), 0.54 eV in DD-r²SCAN (net spin 2 μB), 0.60 eV in HISS (net spin 0 μB) and 0.39 eV in r²SCAN (net spin 2 μB).", "Mg_Hf–Si_Hf(-1) is never the lowest charge (a negative U), by at least 0.30 eV: 0 and -2 are equal at 1.64 eV from the valence band's edge.", "In r²SCAN the relaxation energy of Mg_Hf–Si_Hf(0) is from a calculated point that the curves leave out, where the carrier has partly spread. The extended curve passes above it, at 1.75 eV, since the spreading lowers that point and the extension can overshoot."]}, "run_times": ["HSE06 relaxation and search for lower electronic states in our DFT code, 3 runs (144 atoms): 31 to 37 s each on one H100.", "HSE06 in our DFT code: both charges' relaxations, the points of both curves, and the searches for lower electronic states (144 atoms): 510 s on one H100.", "HSE06 relaxation of the perfect supercell, and band edges in the primitive cell, in our DFT code (144 atoms): 19 s on one H200.", "HSE06 electron–phonon couplings with the band edges in our DFT code (144 atoms): 67 s on one H100.", "DD-r²SCAN in our DFT code: both charges' relaxations, the points of both curves, and the searches for lower electronic states (144 atoms): 370 s on one H100.", "DD-r²SCAN relaxation of the perfect supercell, and band edges in the primitive cell, in our DFT code (144 atoms): 17 s on one H200.", "HISS in our DFT code: both charges' relaxations, the points of both curves, and the searches for lower electronic states (144 atoms): 439 s on one H100.", "HISS relaxation of the perfect supercell, and band edges in the primitive cell, in our DFT code (144 atoms): 49 s on one H200.", "r²SCAN in our DFT code: both charges' relaxations, the points of both curves, and the searches for lower electronic states (144 atoms): 1,188 s on 32 vCPUs (Intel Xeon 6975P-C).", "r²SCAN relaxation of the perfect supercell, and band edges in the primitive cell, in our DFT code (144 atoms): 20 s on 32 vCPUs (AMD EPYC)."]}